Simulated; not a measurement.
{"formula": "FePt2Cu", "space_group": "R-3m", "property": "plasma frequency and Fermi velocity", "method": {"name": "r²SCAN", "program": "The DFT code and BoltzTraP2 26.3.1", "known_error": "In our tests on 28 metals, its plasma frequencies missed the measured ones by 13% in the median and were mostly too high, most of all in the magnets Fe and FeSn, at 1.7 and 2.6 times the measured."}, "notes": ["BoltzTraP2 interpolated the bands from 420 irreducible k-points. The sums over the Fermi surface are at 300 K, without spin–orbit coupling. The plasma frequency is Drude's, unscreened. All electrons are taken to have one mean free path λ, which isn't calculated. Correlations that make electrons heavier are left out.", "These are the figures of the magnetic order that is given, and can change much with that order.", "The remaining notes are on the crystal's structure and ground state.", "r²SCAN puts the magnetic metals Cr, Fe and Co too low in energy beside many of their compounds, so one that has been made can seem unstable, most of all where that element is among its competing phases.", "r²SCAN can give a metal moments that are too large, or that the real one lacks, and can choose the wrong order."], "caution": "The crystal's structure or ground state is in some doubt; see the notes after the results.", "structure": {"cell": {"a": 2.728, "c": 25.696}, "sites": [["Fe", "3a", 0, 0, 0], ["Pt", "6c", 0, 0, 0.2504], ["Cu", "3b", 0, 0, 0.5]], "relaxed_in": "r²SCAN", "starting_structure": "a calculated one from the Alexandria database"}, "values": {"plasma_frequency_eV": 6.88, "rms_fermi_velocity_1e5_m_per_s": 6.66, "resistivity_times_mean_free_path_1e-16_ohm_m2": 7.66, "lowest_plasma_frequency_eV": 5.08, "highest_plasma_frequency_eV": 7.63, "resistivity_times_mean_free_path_along_best_axis_1e-16_ohm_m2": 6.24, "resistivity_times_mean_free_path_along_worst_axis_1e-16_ohm_m2": 14.1, "spin_polarisation_of_current_percent": 17}, "ground_state": {"method": "r²SCAN", "program": "dft", "energy_above_hull_meV_per_atom": 125, "magnetic_order": "ferromagnetic"}, "notes_on_the_results": {"notes": ["The plasma frequency is 7.63 eV in the ab plane and 5.08 along c, with a root mean square of 6.88.", "The resistivity times λ is 6.24 × 10⁻¹⁶ Ω m² in the ab plane and 14.1 along c, with a harmonic mean of 7.66.", "The mean plasma frequency is 5.25 eV for the majority spin and 4.45 eV for the minority spin, which add in squares. In these sums the two spins have 0.19 and 0.38 states per eV and atom, with root-mean-square velocities of 8.87 and 5.26 × 10⁵ m/s. With one relaxation time, the current's spin polarisation is 17%, in favour of the majority spin.", "The remaining notes are on the crystal's structure and ground state.", "The crystal lies 125 meV per atom above another structure of this formula, one from OQMD in space group I4/mmm.", "Another structure of this formula, one from the Materials Project in space group P4/mmm, lies 103 meV per atom below the crystal."]}, "run_times": {"this_property": ["r²SCAN single point with band energies, 3 runs (4 atoms, 5,776 k-points, spin-polarised): from 21 s (bands at 320 k-points) to 35 s (bands at 420 k-points) on 16 vCPUs (Intel Xeon), summing to 86 s.", "BoltzTraP2, band interpolation and Boltzmann transport, 2 runs (4 atoms, 13 bands): 25 s (160 irreducible k-points) and 30 s (420 irreducible k-points) on 4 vCPUs (Intel Xeon).", "Together these used 27 vCPU-minutes."]}}